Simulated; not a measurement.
{"fragment": "SiH3SiH2SiH2", "formula": "Si3H7", "covered_by": "Ru*, 16 in the cell, or 16.5 a nm²", "face": "CsCl-type RuSi(110)", "about": "Part of a network of reactions for the thermal atomic layer deposition of RuSi on itself. The slab was cut from the crystal at rev-vdW-DF2's lattice (a = 2.931 Å), and is 6.3 Å thick, with its lowest 50% of atoms held and Ru and Si outermost. In rev-vdW-DF2 it had the lowest surface energy of 8 endings of 5 low-index faces that aren't polar, each in its smallest cell, at chemical potentials midway between those of the film's equilibria with its two neighbouring solids. In rev-vdW-DF2's tests of this slab with Cl, CO and an adatom, a finer k-mesh than the energies' moved an energy of adsorption by up to 0.03 eV (1.5%), a wider cell (where the site was the same) by 0.02 eV (1.1%), and more held layers by 0.04 eV (2.2%), where the percentages are of those energies' mean size. The film is taken to be this form of the crystal, though it may grow in another, or be amorphous.", "method": "Plane-wave PAW DFT in our DFT code. rev-vdW-DF2 made the structures and vibrations, from starts that learned potentials proposed, and r²SCAN+rVV10, optB88-vdW and RPBE are single points on those structures. optB88-vdW is close kin to rev-vdW-DF2, so their agreement shows little. RPBE has no dispersion, so it binds large fragments too weakly, to the slab and to each other. A star marks what is adsorbed. Energies are electronic, with no zero-point energy unless they say so. PET-MAD ran with D3 dispersion. The slab is Ru32Si32, with its lowest 32 atoms held, in a cell of 0.97 nm² by 25 Å, with a dipole correction. Its k-mesh is 2×2 shifted for structures and 3×3 for energies, which are extrapolated from a Gaussian smearing of 0.2 eV. Each energy had a search for lower electronic states. rev-vdW-DF2's also tested for a magnet, and the other methods have spin only where it found one. But r²SCAN+rVV10, which favours magnets, was tried with spin on this layer in any case. In a bond or a structure the slab's atoms are marked (s) and the layer's (l), and z is from the slab's highest atom under the layer alone. Atoms count as bonded within 1.22 times the sum of their covalent radii plus 0.1 Å, and hollows of different stacking aren't told apart. The layer serves as the surface. Its atoms stay near their places in the lowest arrangement found in which all touch the slab, and none of the slab's moves by over about 1.8 Å. Each energy is taken against that layer alone. Whatever the equation names is added to the whole layer. Whether such a layer would form, or last at a process's temperature, isn't tested here.", "the_layer_alone_in_rev-vdW-DF2": {"copies_by_their_bonds": {"Ru to 2 Ru and 2 Si": 8, "Ru to 2 Ru": 8}, "contacts_of_bonding_length_between_copies": {"Ru–Ru": 44}}, "known_errors": ["Against 9 binding energies of H, O and small molecules on Ru, Rh and Ir, derived from measurements, the mean absolute error was 0.33 eV (29% of the mean size) in rev-vdW-DF2, 0.49 (43%) in r²SCAN+rVV10, 0.33 (29%) in optB88-vdW and 0.29 (25%) in RPBE. In rev-vdW-DF2, all of them were too strong. RPBE's error is mostly that of NH₃ and two alkanes, which it binds too weakly or not at all. In rev-vdW-DF2, 7 differences between them of over 0.2 eV (0.61 on average) were 25% off, and 100% had the right sign. So rev-vdW-DF2 missed our pass mark (0.2 eV and 25%, with differences under 50% off and 85% right in sign). Trends between faces are barely tested. No measured case had a halogen, a precursor or a large ligand, or was on Mo or a compound.", "That check is of clean faces. Among spectators only two values were checked, water's binding among O on Ru and CO's barrier to burning among O on Rh (with 0.44 of a layer, against the measured 0.5), and the mean absolute error was 0.18 eV (20% of the mean size) in rev-vdW-DF2, 0.33 (37%) in r²SCAN+rVV10, 0.18 (21%) in optB88-vdW and 0.27 (30%) in RPBE. These are too few for a pass.", "A lower arrangement may exist. A fragment that is no step's reactant has seldom had such a start.", "Of 161 random states and tops on covered faces, a search twice as long from another seed found one lower by over 0.1 eV for 29 (18%), by 1.12 eV at most, and only a higher one for 25. It found one for 1 of the 2 that had none.", "In 14 random cases with no spin in the narrower cells, VASP's r²SCAN+rVV10 gave the saddles' heights over their two ends within 0.008 eV of this program's on average (1.0% of their mean size), and 0.04 eV at worst."], "search": "The learned potential PET-MAD relaxed 112 starts. Another learned potential relaxed the lowest again, with more starts. DFT relaxed 2 of the proposed structures.", "outcome": "No minimum was found in which it and the layer both stay whole. In rev-vdW-DF2 the lowest of the starts that broke gave 3 SiH* + 4 H*.", "run_times": ["a search for a fragment's layers with the learned potential PET-MAD (84 atoms): 1,444 s on 16 vCPUs (AMD EPYC).", "anneals by molecular dynamics, and relaxations with a learned potential, and not DFT (80 atoms): 125 s on one shared H100.", "relaxations with a learned potential, and not DFT, 2 runs (80 to 90 atoms): 1 to 38 s each on one shared H100.", "rev-vdW-DF2 relaxation of a slab in our DFT code, 6 runs (80 to 90 atoms): 184 to 328 s each on 16 vCPUs (AMD EPYC, Intel Xeon).", "rev-vdW-DF2 single point on a slab in our DFT code, with a search for lower electronic states, 3 runs (80 atoms): 61 to 293 s each on 16 vCPUs (AMD EPYC, Intel Xeon).", "a search for a fragment's poses with the learned potential PET-MAD (90 atoms): 487 s on 16 vCPUs (AMD EPYC).", "r²SCAN+rVV10 single point on a slab in our DFT code, with a search for lower electronic states, 2 runs (80 atoms): 137 to 1,799 s each on 16 vCPUs (AMD EPYC).", "optB88-vdW single point on a slab in our DFT code, with a search for lower electronic states (80 atoms): 104 s on 16 vCPUs (Intel Xeon).", "RPBE single point on a slab in our DFT code, with a search for lower electronic states (80 atoms): 57 s on 16 vCPUs (Intel Xeon)."]}